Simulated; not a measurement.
{"formula": "CuFeO2", "space_group": "R-3m", "property": "relaxed structure and ground state", "method": {"name": "BEEF-vdW", "program": "VASP 6.6.1", "in_general": "The crystal is relaxed with density functional theory in VASP, a plane-wave PAW code, using BEEF-vdW, a nonlocal van der Waals functional that was trained on molecules, solids and surfaces, with spin. DFT starts from a learned potential's guess (PET-MAD or PET-OMat) where that lies near the starting structure, and from the starting structure too where the guess goes far. A few collinear magnetic orders are tried wherever a moment survives, and the relaxation keeps the starting symmetry unless such an order lowers it. All this is at 0 K, for perfectly ordered crystals, without zero-point energy, spin–orbit coupling or a Hubbard U. VASP gives the energies, forces and stresses, and our own optimiser moves the atoms and the cell, with the stress corrected for the finite cutoff."}, "caution": "Some of these results are doubtful; see the notes after them.", "structure": {"cell": {"a": 3.087, "c": 17.294}, "sites": [["Cu", "3a", 0, 0, 0], ["Fe", "3b", 0, 0, 0.5], ["O", "6c", 0, 0, 0.107]], "relaxed_in": "BEEF-vdW", "starting_structure": "a measured one from the Crystallography Open Database", "before_relaxation": {"space_group": "R-3m", "cell": {"a": 3.035, "c": 17.166}, "sites": [["Cu", "3a", 0, 0, 0], ["Fe", "3b", 0, 0, 0.5], ["O", "6c", 0, 0, 0.104]]}}, "values": {"volume_Å3_per_atom": 11.89, "density_g_per_cm3": 5.29, "formation_energy_eV_per_atom": -0.965, "band_gap_eV": 0.34, "least_direct_gap_eV": 0.42, "magnetic_order": "antiferromagnetic", "net_spin_moment_μB_per_formula_unit": 0.0, "largest_atomic_spin_moment_μB": 3.7}, "measured": ["Measured at an unlisted temperature: a = 3.035 Å and c = 17.166 Å (Solid State Sciences 5, 1239, 2003; COD 1533117). The relaxed volume is 4.2% larger. In the measured cell, the relaxed fractional coordinates put every atom within 0.06 Å of its measured place."], "notes_on_the_results": {"notes": ["Relaxed CuFeO₂: space group R-3m, 4 atoms in the primitive cell, 11.89 Å³ per atom, 5.29 g/cm³", "Neighbours: Cu has 2 O at 1.85 Å (180° apart). Fe has 6 O at 2.06 Å [FeO₆ octahedron, angles 83 to 97°]. O has 1 Cu at 1.85 Å and 3 Fe at 2.06 Å. The shortest Cu–Cu distance is 3.09 Å, Fe–Fe 3.09 Å and Cu–Fe 3.39 Å.", "Formation energy: −0.965 eV per atom, from fcc Cu (space group Fm-3m), ferromagnetic bcc Fe (space group Im-3m) and O₂ molecules.", "Magnetism: antiferromagnetic, with no net moment. Spins are opposed in 2/3 of the Fe–Fe pairs at 3.09 Å. The moments within atomic spheres, whose radii are about 0.4 of each atom's shortest bond and so grow with it, are Fe ±3.70, O ±0.09 μB.", "This is the lowest state found from 11 collinear starts. On the structure relaxed from parallel spins, rougher runs with fewer k-points give the states these energies in meV per Fe, by the share of Fe–Fe pairs that are opposed: this order (2/3 at 3.09 Å, 1/3 at 5.34 Å and 2/3 at 6.07 Å), −85; 2/3 at 3.09 Å, 1/3 at 5.34 Å and 1/3 at 6.07 Å, −84; 2/3 at 3.09 Å, 2/3 at 5.34 Å and 2/3 at 6.07 Å, −81; 2/3 at 3.09 Å, 2/3 at 5.34 Å and 1/3 at 6.07 Å, −77; parallel, 0. With each relaxed and with the full k-points, this state lies 92 meV per Fe below parallel spins. The list leaves out further states, from −57 up. In the list, the states at −81 and 0 are metals.", "By our own fit to the orders' energies, the Fe–Fe pairs at 3.09 Å favour opposed spins, yet this order has 1/3 of them parallel. So a non-collinear order, which this search leaves out, is likely to be lower.", "This order strains the crystal by up to 0.7% and shifts atoms by up to 0.01 Å, which is averaged out in the structure above.", "Band gap (BEEF-vdW): 0.34 eV, indirect. The least direct gap is 0.42 eV. That is in the zone of the magnetic cell, which is 4 times as large as the crystal's primitive cell and folds its bands."]}, "run_times": {"this_calculation": ["VASP, BEEF-vdW single point, 12 runs: from 23 s (4 atoms, 338 k-points, light settings) to 20 min (8 atoms, 1,568 k-points, spin-polarised) on 16 vCPUs, summing to 31 min.", "VASP, BEEF-vdW single point, 7 runs (16 atoms, spin-polarised): from 2.0 min (98 k-points, light settings) to 84 min (784 k-points) on 32 vCPUs, summing to 1.8 h.", "The learned potential PET-OMat, finite-difference Hessian to precondition DFT's relaxation, 6 runs: from 8 s to 10 s (both of those: 4 atoms) on 4 vCPUs (Intel Xeon), summing to 55 s.", "VASP, BEEF-vdW relaxation, 5 runs: from 60 s (4 atoms, 512 k-points, 3 steps) to 12 min (8 atoms, 210 k-points, spin-polarised, 4 steps) on 16 vCPUs, summing to 23 min.", "VASP, BEEF-vdW relaxation (16 atoms, 60 k-points, spin-polarised, 4 steps): 7.2 min on 32 vCPUs (Intel Xeon).", "VASP, BEEF-vdW single point with band energies (16 atoms, 784 k-points, bands at 275 k-points, spin-polarised): 27 min on 32 vCPUs (Intel Xeon).", "Together these used 89 vCPU-hours."]}}